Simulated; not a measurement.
{"formula": "Hg2CdZnS4", "space_group": "I-42m", "property": "point defect", "of": {"defect": "S vacancy"}, "method": {"name": "HSE06 supercell at one k-point, with the atoms held where r²SCAN left them after a search in PBEsol, and corrected for its size", "program": "VASP 6.6.1, with our DFT code for the band gap and the permittivities, and pydefect 0.10.1 for the correction", "known_error": "Seven anion vacancies' levels were 0.5 eV from measured ones on average."}, "notes": ["Charges from +2 to 0 were calculated, in a supercell of 48 atoms whose images lie 10.8 Å apart. There, at one mean-value k-point, away from Γ, VASP relaxed seven defect structures with PBEsol, and then, with r²SCAN, the best at each charge that the defect held. A relaxation stops, often at its first step in the second functional, once it is predicted to gain under 4 meV more in the first or 8 meV in the second, and that gain is counted. One that runs out of steps may have up to 50 meV left. The size correction (after Kumagai and Oba) uses a static permittivity of 12.9 to 16.5 by axis."], "caution": "Some of these results are doubtful; see the notes after them.", "values": {"host_band_gap_eV": 1.37, "stable_charges": [2, 0], "further_charges_may_be_stable": true, "transition_levels": [{"charges": "+2/0", "above_valence_band_eV": 1.03, "below_conduction_band_eV": 0.34}]}, "structure": {"cell": {"a": 5.783, "c": 11.514}, "sites": [["Hg", "4d", 0, 0.5, 0.25], ["Cd", "2a", 0, 0, 0], ["Zn", "2b", 0, 0, 0.5], ["S", "8i", 0.2349, 0.2349, 0.3835]], "relaxed_in": "r²SCAN", "starting_structure": "a calculated one from the Alexandria database"}, "ground_state": {"method": "r²SCAN", "program": "our DFT code", "energy_above_hull_meV_per_atom": 24, "magnetic_order": "none"}, "repeats": [{"of": "the study of a defect in HSE06", "report": ["Our DFT code repeated one HSE06 run for each charge that counts, on the structure that was picked from VASP's runs, with its own PAW files. Counting from the valence-band top, it has (+2/0) at 1.06 eV (1.03 eV). VASP's values are in brackets. The gap, the step from the supercell's k-point to the true valence-band top and the permittivity weren't repeated. Our DFT code's orbitals weren't examined, so VASP's runs decide which states count.", "VASP finds no acceptor level, and the states that our DFT code repeated give none."], "run_times": {"this_calculation": ["Our DFT code, HSE06 single point, 3 runs (1 k-point): from 40 s (48 atoms) to 49 s (47 atoms) on 16 vCPUs (AMD EPYC), summing to 2.2 min.", "pydefect, finite-size charge corrections: 2 s on 4 vCPUs (Intel Xeon).", "Our DFT code, r²SCAN single point with band energies (8 atoms, 5×5×5 k-mesh, bands at 26 k-points): 11 s on 4 vCPUs (AMD EPYC).", "Together these used 36 vCPU-minutes."]}}], "notes_on_the_results": {"notes": ["VASP then ran HSE06 on two of the defect's structures and on the perfect cell, with the atoms held. Those are the states that were stable in r²SCAN or might become so, and the hybrid hasn't tested any other charge. The valence-band top is the perfect cell's highest level, moved by r²SCAN's step from its k-point to the true top, and the gap of 1.4 eV is HSE06's by our DFT code. These values leave out spin–orbit coupling, which hardly changes the ground state's gap.", "As the Fermi level rises through the gap, the defect's charge goes from +2 to 0. (+2/0) lies 1.03 eV above the valence-band top and 0.34 eV below the conduction-band bottom. It takes more than one electron at once (negative U), and there the charge +1 lies 0.31 eV higher by a hydrogen-like estimate. No negative state was found to be stable in the gap.", "Counting from the valence-band top, the study from r²SCAN's energies, in the same gap, has (+2/0) at 0.84 eV.", "At a charge of +2, its nearest Zn (at first 2.34 Å away) moves about 0.6 Å outwards, its nearest Cd (at first 2.55 Å away) moves about 0.6 Å outwards, and its 2 nearest Hg (at first 2.56 Å away) move about 0.6 Å outwards. At a charge of 0, its nearest Zn (at first 2.34 Å away) moves about 0.55 Å outwards, its nearest Cd (at first 2.55 Å away) moves about 0.4 Å outwards, and its 2 nearest Hg (at first 2.56 Å away) move about 0.8 Å inwards.", "No run was made at a negative charge, since the search stops where PBEsol shows no level of the defect's own for more electrons, so such a state isn't ruled out.", "The remaining notes are on the crystal's structure and ground state.", "Without spin–orbit coupling, a narrow gap in r²SCAN of a compound of Sb, Te, Hg or Tl can be too wide as well as too narrow."]}, "run_times": {"this_property": ["Our DFT code, HSE06 single point (8 atoms, 75 k-points): 32 s on 16 vCPUs (AMD EPYC).", "Our DFT code, r²SCAN single point with band energies (8 atoms, 5×5×5 k-mesh, bands at 4 k-points): 8 s on 4 vCPUs (AMD EPYC).", "Our DFT code, r²SCAN DFPT Γ-point phonons, permittivity and Born charges with their ground state (8 atoms, 200 k-points, further k-points of its own for the field's response): 52 s on 16 vCPUs (AMD EPYC).", "pydefect, finite-size charge corrections, 6 runs: 2 to 3 s each on 4 vCPUs, summing to 14 s.", "Its runs, timed or not, include those on the perfect crystal, and the semilocal search for the defect's structures."]}}